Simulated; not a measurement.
{"formula": "Fe4O(PO4)2", "space_group": "P2_1/c", "property": "Bader charges", "method": {"name": "r²SCAN+U (U = 2.5 eV on Fe), with Bader's analysis of the density", "program": "our DFT code", "known_error": "In our tests on over 100 crystals, our DFT code's and VASP's mean charges of an element differed by 0.01 e in the median, and by about 0.3 e at most, in perchlorates, where our DFT code's match a calculation with all the electrons."}, "notes": ["Sites are numbered by element in the order of the structure's list, and are given only where an element's atoms differ by 0.05 e or more.", "A Bader charge is not an oxidation state: in a salt it's usually smaller, and in an alloy it also counts how the atoms share the space.", "Our own script averages the atoms' charges, and gives any maximum of the density on a bond between two like atoms of a non-metal or metalloid to those atoms.", "The remaining notes are on the crystal's structure and ground state.", "In our tests on oxides, the gap in r²SCAN with a U missed measured ones by 0.5 eV on average, and was about as often too wide as too narrow.", "r²SCAN+U can choose the wrong magnetic order, or give one to a crystal that really has none."], "caution": "The crystal's structure or ground state is in some doubt; see the notes after the results.", "values": {"mean_charges_e": {"Fe": 1.5, "P": 3.87, "O": -1.53}, "charges_of_unlike_sites_e": {"Fe1": 1.5, "Fe2": 1.51, "Fe3": 1.55, "Fe4": 1.47, "O1": -1.54, "O2": -1.56, "O3": -1.54, "O4": -1.37, "O5": -1.55, "O6": -1.54, "O7": -1.55, "O8": -1.54, "O9": -1.55}, "mean_basin_volumes_Å3": {"Fe": 10.4, "P": 2.8, "O": 13.5}}, "structure": {"cell": {"a": 6.608, "b": 11.323, "c": 9.326, "beta": 104.19}, "sites": [["Fe", "4e", 0.0271, 0.1329, 0.3189], ["Fe", "4e", 0.2698, 0.119, 0.7505], ["Fe", "4e", 0.3218, 0.6037, 0.4665], ["Fe", "4e", 0.4511, 0.5935, 0.1195], ["P", "4e", 0.2033, 0.1721, 0.075], ["P", "4e", 0.2601, 0.6285, 0.8149], ["O", "4e", 0.0059, 0.1071, 0.0845], ["O", "4e", 0.0397, 0.6689, 0.742], ["O", "4e", 0.1684, 0.2013, 0.5146], ["O", "4e", 0.2564, 0.5581, 0.2383], ["O", "4e", 0.2702, 0.5064, 0.8959], ["O", "4e", 0.3236, 0.1949, 0.2398], ["O", "4e", 0.3355, 0.0969, 0.9928], ["O", "4e", 0.3655, 0.712, 0.9433], ["O", "4e", 0.3899, 0.6179, 0.6986]], "relaxed_in": "r²SCAN+U (U = 2.5 eV on Fe)", "starting_structure": "a measured one from the Crystallography Open Database"}, "ground_state": {"method": "r²SCAN+U", "program": "our DFT code", "energy_above_hull_meV_per_atom": 5, "magnetic_order": "ferrimagnetic"}, "notes_on_the_results": {"notes": ["The remaining notes are on the crystal's structure and ground state.", "The lowest calculated mixture of competing phases rests on the fitted energy of Fe, with which that metal's compounds are usually off by 0.1 eV for each of its atoms, and seldom by over 0.3. Alloys and other metal-rich compounds of Fe are left out in r²SCAN+U, and one of them might lower the mixture."]}, "run_times": {"this_property": ["Our DFT code, r²SCAN+U single point with Bader charges (60 atoms, 60 k-points, spin-polarised): 4.2 min on 16 vCPUs (AMD EPYC)."]}}